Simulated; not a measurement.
{"material": "amorphous SiO₂/largely crystalline HfO₂ with an oxide layer of 50% In and 50% Nb", "family": "dipole layers between amorphous silica and largely crystalline hafnia", "design": {"dopant": "Nb", "codopant": "In", "share": 50}, "added_cations_1e14_per_cm2": {"In": 3.63, "Nb": 3.63}, "method": "Learned potentials made this structure. NEP89 quenched the two films, and PET-MAD relaxed them, and then, with every mass set to 25 u, melted the middle of the stack at 5000 K, held it at 3200 K for 4.5 ps, cooled it to 1400 K in 9 ps and then to 100 K, and relaxed it. r²SCAN at 500 eV (PAW, Γ point, dipole correction) then relaxed it for up to 12 steps, towards 0.12 eV/Å. Atoms tagged 0 stayed where the potentials put them, and those tagged 2 moved as one body. The undoped stacks' and crystalline oxides' values were calculated beforehand in the DFT code, with the same PAW files. A threshold shift is the vacuum step of a blank, which is the same stack with a layer of HfO₂, less this stack's.", "check_against_measurements": "This method missed its check: for six elements, differences between mean shifts were 0.32 V off, where 0.25 was allowed and predicting no change gives 0.44. That supports a large change's direction, and not its size. The other quantities are unchecked. No measured shift was compared for In. No measured shift was compared for Nb.", "limits": "There is no silicon channel, gate metal or fixed charge, and the layer was put at the interface by hand. The potentials have no explicit long-range electrostatics. PET-MAD's energies favour large dipoles more than r²SCAN's do, so it probably exaggerates differences between layers. The slab's free faces can set its gap. The melt's height is fixed by an assumed volume for each oxide, which the added thickness mostly repeats.", "note": "This is one small glass. Its step scatters from glass to glass by 0.6 to 1.2 V, depending on the layer, so only the mean of many is a prediction. A state's shares are as the DFT code divides it among the atoms, and another division would give other shares.", "zero_of_the_shifts": "The blank only adds HfO₂ to HfO₂, which should shift nothing, yet its vacuum step lies 0.26 ± 0.05 V from that of the stack with no layer, for an unknown cause. So the zero of these shifts is unsure by about that much, and those from the blank were mostly more negative than the measured ones. This layer's mean shift is negative from the blank and positive from the stack with no layer, so the calculation doesn't show which way it moves a threshold.", "threshold_shift_of_all_cells_V": {"mean": -0.036, "standard_error": 0.068, "cells": 126, "mean_from_the_stack_with_no_layer": 0.229}, "r2SCAN": {"vacuum_step_hafnia_less_silica_eV": -1.162, "slab_gap_eV": 3.239, "highest_filled_state_shares": {"Si": 0.0, "O": 0.95, "Hf": 0.04, "In": 0.0, "Nb": 0.0}, "lowest_empty_state_shares": {"Si": 0.01, "O": 0.3, "Hf": 0.02, "In": 0.01, "Nb": 0.66}, "threshold_shift_V": -0.69, "largest_force_left_eV_per_angstrom": 0.058, "dopants": {"In": {"effective_coordination_number": 4.89, "oxygen_bond_angstrom": 2.129, "share_of_its_oxygens_on_Si": 0.58, "share_of_its_oxygens_on_Hf": 0.37}, "Nb": {"effective_coordination_number": 4.9, "oxygen_bond_angstrom": 1.923, "share_of_its_oxygens_on_Si": 0.44, "share_of_its_oxygens_on_Hf": 0.33}}, "Si_O_Si_bridges": 40, "oxygens_on_one_Si": 16, "O_O_bonds": 0}, "structure_from_the_learned_potentials": {"cell_angstrom": [10.5, 10.5, 29.0], "elements": "Si Si Si O O O O O Si O O O O O O O O O Si O Si O O O Si O O O O O Si O Si O O Si Si O Si Si Si O O O Si O O O Si O O Si O Si Si O O O O O O O O Si O O O Si Si O Si Si Hf O O Hf Hf O Hf O O O O O O Hf O Hf O Hf Hf O O Hf Hf O O O O Hf O O Hf O O O O Hf Hf Hf O Hf O O O O O Hf O O O O O Hf O Hf Hf O Hf O O O Hf O Hf O O O O O Hf O O O O O O In In O O In O O O O O O O O Nb Nb O O Nb In Nb O", "tags": "101000110010010110110100101010110101100011110110011011010001100101011000122122212221121222221212122211121121112211112121112121221111222221211121111111111111111111111111", "positions_angstrom": [[5.437, 9.536, 10.679], [5.356, 6.507, 5.867], [5.543, 1.597, 9.222], [4.18, 5.397, 5.706], [1.628, 4.806, 5.634], [1.114, 8.47, 7.801], [4.799, 2.522, 10.326], [3.101, 3.758, 12.116], [8.049, 5.33, 6.079], [6.78, 2.412, 8.532], [10.406, 2.069, 12.974], [6.089, 2.103, 6.015], [2.906, 4.525, 7.93], [3.221, 1.142, 12.6], [0.042, 10.028, 6.002], [2.889, 9.424, 19.764], [10.373, 8.757, 16.194], [6.75, 5.894, 5.274], [2.998, 5.564, 9.147], [3.94, 10.126, 10.53], [1.043, 8.726, 6.209], [5.508, 8.173, 9.758], [2.514, 9.02, 5.65], [9.442, 9.755, 8.335], [0.54, 1.714, 9.556], [4.476, 9.098, 7.553], [3.858, 4.186, 17.544], [7.927, 3.803, 6.587], [10.404, 9.691, 13.011], [8.487, 1.21, 6.784], [0.332, 4.534, 10.218], [1.677, 0.886, 10.357], [0.017, 8.71, 8.959], [0.206, 4.47, 11.808], [3.513, 2.834, 5.993], [2.731, 0.192, 11.43], [9.097, 1.862, 11.981], [0.571, 7.324, 5.548], [4.574, 1.642, 6.366], [4.758, 7.742, 8.387], [4.41, 3.83, 11.205], [9.621, 1.711, 10.441], [6.224, 0.275, 9.926], [5.703, 4.172, 12.155], [0.358, 5.767, 5.988], [0.987, 3.258, 9.527], [0.438, 9.077, 10.447], [5.62, 6.753, 7.45], [9.351, 6.058, 8.513], [1.582, 5.657, 10.026], [9.354, 4.899, 9.64], [4.083, 9.208, 5.972], [4.164, 5.093, 10.161], [1.392, 9.251, 15.778], [9.804, 0.37, 7.206], [9.605, 7.415, 9.274], [4.896, 7.964, 5.248], [0.142, 5.61, 7.608], [4.504, 1.344, 7.971], [5.882, 9.154, 12.216], [3.376, 6.72, 13.012], [0.369, 1.413, 7.911], [4.37, 0.25, 5.549], [3.155, 7.332, 14.458], [9.456, 5.36, 5.252], [0.43, 7.214, 12.466], [3.315, 7.041, 8.554], [0.744, 8.74, 12.001], [8.949, 10.067, 13.566], [8.207, 6.273, 7.399], [3.06, 4.377, 6.307], [7.349, 2.369, 6.996], [6.409, 7.698, 17.732], [9.907, 5.33, 23.696], [6.411, 8.137, 23.751], [8.268, 1.695, 19.181], [1.161, 9.288, 23.32], [9.909, 0.08, 23.697], [8.158, 4.037, 23.325], [6.394, 4.247, 15.152], [1.159, 7.818, 21.93], [1.158, 5.294, 21.738], [2.908, 5.33, 23.692], [2.442, 9.023, 16.963], [6.51, 10.133, 14.997], [2.909, 1.454, 22.222], [3.06, 6.211, 15.628], [8.161, 9.287, 23.325], [6.406, 2.887, 23.752], [6.408, 1.451, 22.227], [1.159, 4.038, 23.32], [8.157, 2.566, 21.938], [6.922, 1.767, 17.231], [2.91, 6.704, 22.222], [7.999, 5.29, 19.571], [4.668, 0.043, 21.739], [6.35, 6.457, 20.084], [2.91, 8.14, 23.747], [4.664, 5.294, 21.74], [4.66, 4.038, 23.322], [6.293, 4.269, 18.692], [2.969, 4.024, 19.926], [1.083, 10.485, 19.631], [8.16, 7.817, 21.936], [8.31, 8.573, 13.833], [0.137, 8.889, 19.017], [8.158, 5.291, 21.742], [3.192, 7.988, 18.456], [10.098, 7.448, 17.812], [4.62, 0.289, 19.56], [4.662, 7.818, 21.934], [9.907, 1.452, 22.224], [6.489, 7.581, 15.818], [8.785, 3.531, 19.224], [1.376, 1.143, 18.028], [1.942, 2.931, 15.958], [8.158, 0.042, 21.742], [2.678, 2.664, 18.409], [6.408, 5.328, 23.699], [9.94, 1.164, 20.143], [4.675, 6.641, 18.034], [2.965, 6.586, 20.072], [1.158, 0.043, 21.738], [1.608, 5.017, 16.271], [9.912, 8.139, 23.748], [5.43, 3.14, 16.762], [4.663, 9.288, 23.322], [1.157, 2.567, 21.93], [1.355, 5.317, 19.648], [4.646, 2.184, 15.338], [6.435, 1.189, 20.037], [9.958, 6.174, 19.861], [6.41, 6.701, 22.226], [4.66, 2.568, 21.932], [9.908, 6.703, 22.223], [6.41, 0.078, 23.7], [2.91, 0.08, 23.69], [8.181, 6.695, 18.058], [2.907, 2.89, 23.746], [6.379, 6.578, 13.394], [4.677, 5.179, 19.462], [2.867, 1.373, 20.107], [9.91, 2.889, 23.749], [7.605, 9.381, 17.574], [4.324, 8.458, 14.609], [9.053, 0.397, 14.975], [1.074, 4.057, 18.108], [1.985, 5.476, 12.36], [9.911, 7.17, 14.358], [1.053, 4.815, 14.224], [8.288, 3.214, 12.538], [0.228, 1.64, 16.319], [1.726, 8.165, 14.599], [10.377, 6.146, 16.132], [1.514, 6.612, 18.016], [4.432, 1.669, 18.084], [8.272, 0.528, 12.442], [9.207, 0.94, 17.538], [2.227, 9.306, 12.137], [1.465, 0.281, 15.247], [7.661, 0.263, 16.376], [6.127, 8.43, 14.065], [5.067, 9.131, 18.467], [9.648, 3.188, 15.411], [9.973, 3.807, 13.737], [2.915, 1.732, 14.456], [6.869, 4.799, 13.488], [8.77, 5.392, 13.762]]}, "structure_after_r2SCAN": {"cell_angstrom": [10.5, 10.5, 29.0], "elements": "Si Si Si O O O O O Si O O O O O O O O O Si O Si O O O Si O O O O O Si O Si O O Si Si O Si Si Si O O O Si O O O Si O O Si O Si Si O O O O O O O O Si O O O Si Si O Si Si Hf O O Hf Hf O Hf O O O O O O Hf O Hf O Hf Hf O O Hf Hf O O O O Hf O O Hf O O O O Hf Hf Hf O Hf O O O O O Hf O O O O O Hf O Hf Hf O Hf O O O Hf O Hf O O O O O Hf O O O O O O In In O O In O O O O O O O O Nb Nb O O Nb In Nb O", "tags": "101000110010010110110100101010110101100011110110011011010001100101011000122122212221121222221212122211121121112211112121112121221111222221211121111111111111111111111111", "positions_angstrom": [[5.486, 9.55, 10.595], [5.356, 6.507, 5.867], [5.547, 1.596, 9.212], [4.18, 5.397, 5.706], [1.628, 4.806, 5.634], [1.114, 8.47, 7.801], [4.805, 2.523, 10.321], [3.219, 3.75, 12.3], [8.049, 5.33, 6.079], [6.78, 2.412, 8.532], [10.446, 2.156, 12.912], [6.089, 2.103, 6.015], [2.906, 4.525, 7.93], [3.439, 1.122, 12.449], [0.042, 10.028, 6.002], [3.033, 9.682, 19.508], [10.535, 8.944, 15.977], [6.75, 5.894, 5.274], [2.986, 5.568, 9.133], [3.988, 10.123, 10.35], [1.043, 8.726, 6.209], [5.551, 8.15, 9.732], [2.514, 9.02, 5.65], [9.442, 9.755, 8.335], [0.595, 1.757, 9.514], [4.476, 9.098, 7.553], [3.996, 4.394, 17.307], [7.927, 3.803, 6.587], [10.502, 9.781, 12.914], [8.487, 1.21, 6.784], [0.358, 4.553, 10.146], [1.746, 0.951, 10.305], [0.017, 8.71, 8.959], [0.318, 4.478, 11.732], [3.513, 2.834, 5.993], [2.839, 0.221, 11.304], [9.147, 1.955, 11.907], [0.571, 7.324, 5.548], [4.574, 1.642, 6.366], [4.758, 7.742, 8.387], [4.454, 3.81, 11.242], [9.681, 1.791, 10.377], [6.282, 0.285, 9.862], [5.79, 4.233, 12.06], [0.358, 5.767, 5.988], [1.048, 3.3, 9.448], [0.468, 9.162, 10.394], [5.62, 6.753, 7.45], [9.351, 6.058, 8.513], [1.56, 5.714, 9.962], [9.353, 4.886, 9.623], [4.083, 9.208, 5.972], [4.059, 5.059, 10.228], [1.546, 9.444, 15.515], [9.804, 0.37, 7.206], [9.622, 7.408, 9.288], [4.896, 7.964, 5.248], [0.142, 5.61, 7.608], [4.504, 1.344, 7.971], [5.953, 9.247, 12.12], [3.465, 6.855, 12.761], [0.369, 1.413, 7.911], [4.37, 0.25, 5.549], [3.264, 7.463, 14.22], [9.456, 5.36, 5.252], [0.503, 7.283, 12.344], [3.315, 7.041, 8.554], [0.834, 8.813, 11.924], [9.043, 10.17, 13.446], [8.207, 6.273, 7.399], [3.06, 4.377, 6.307], [7.349, 2.369, 6.996], [6.546, 7.885, 17.629], [10.062, 5.583, 23.435], [6.565, 8.39, 23.49], [8.416, 1.934, 18.945], [1.316, 9.541, 23.059], [10.064, 0.333, 23.436], [8.313, 4.29, 23.064], [6.569, 4.47, 15.033], [1.314, 8.071, 21.669], [1.312, 5.546, 21.477], [3.063, 5.583, 23.43], [2.603, 9.222, 16.699], [6.64, 10.312, 14.833], [3.064, 1.707, 21.96], [3.184, 6.311, 15.352], [8.316, 9.54, 23.064], [6.561, 3.14, 23.491], [6.563, 1.704, 21.966], [1.313, 4.291, 23.058], [8.311, 2.819, 21.677], [7.066, 1.979, 17.036], [3.065, 6.957, 21.96], [8.157, 5.507, 19.322], [4.822, 0.296, 21.478], [6.502, 6.744, 19.782], [3.065, 8.393, 23.486], [4.819, 5.547, 21.479], [4.814, 4.291, 23.061], [6.429, 4.488, 18.504], [3.114, 4.257, 19.687], [1.221, 10.719, 19.386], [8.314, 8.07, 21.674], [8.398, 8.686, 13.715], [0.311, 9.109, 18.785], [8.313, 5.544, 21.48], [3.325, 8.228, 18.218], [10.242, 7.658, 17.603], [4.765, 0.524, 19.316], [4.816, 8.071, 21.672], [10.062, 1.705, 21.963], [6.606, 7.753, 15.69], [8.948, 3.769, 18.943], [1.536, 1.343, 17.775], [2.072, 3.13, 15.724], [8.313, 0.294, 21.481], [2.818, 2.874, 18.168], [6.563, 5.581, 23.438], [10.106, 1.429, 19.89], [4.783, 6.863, 17.781], [3.107, 6.827, 19.826], [1.312, 0.296, 21.476], [1.721, 5.19, 16.074], [10.067, 8.392, 23.487], [5.564, 3.329, 16.54], [4.817, 9.541, 23.061], [1.312, 2.82, 21.669], [1.504, 5.541, 19.405], [4.791, 2.438, 15.08], [6.571, 1.443, 19.788], [10.114, 6.414, 19.621], [6.565, 6.954, 21.964], [4.814, 2.821, 21.671], [10.063, 6.956, 21.962], [6.564, 0.331, 23.439], [3.065, 0.333, 23.429], [8.342, 6.887, 17.818], [3.062, 3.143, 23.484], [6.456, 6.72, 13.248], [4.801, 5.405, 19.206], [3.015, 1.621, 19.857], [10.064, 3.142, 23.488], [7.755, 9.562, 17.417], [4.424, 8.573, 14.434], [9.176, 0.536, 14.826], [1.209, 4.25, 17.9], [2.07, 5.547, 12.256], [9.99, 7.291, 14.21], [1.097, 4.969, 14.078], [8.355, 3.314, 12.43], [0.386, 1.752, 16.069], [1.845, 8.292, 14.389], [10.474, 6.313, 15.968], [1.667, 6.817, 17.769], [4.56, 1.868, 17.822], [8.34, 0.607, 12.325], [9.348, 1.124, 17.33], [2.324, 9.348, 12.009], [1.624, 0.464, 14.963], [7.784, 0.442, 16.219], [6.236, 8.585, 13.976], [5.214, 9.344, 18.278], [9.744, 3.352, 15.326], [10.028, 3.919, 13.633], [3.057, 2.132, 14.11], [6.964, 4.969, 13.343], [8.859, 5.52, 13.575]]}, "run_times": ["melt and quench of 2 cells with the learned potential PET-MAD, 64 runs (168 atoms): 4,223 to 6,777 s each on 4 vCPUs (AMD EPYC).", "r²SCAN relaxation, 127 runs (168 atoms): 143 to 1,041 s each on 16 vCPUs (AMD EPYC, Intel Xeon).", "HSE06 single point, 4 runs (168 atoms): 606 to 761 s each on 16 vCPUs (AMD EPYC, Intel Xeon)."]}